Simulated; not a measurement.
{"formula": "ThAl", "space_group": "Cmcm", "property": "altermagnetism and spin splitting", "method": {"name": "r²SCAN", "program": "dft", "known_error": "Its classing of a given order agreed with a second analysis for all 137 antiferromagnets in our tests, so it is as sure as the calculated order and structure."}, "notes": ["The values leave out spin–orbit coupling."], "caution": "The crystal's structure or ground state is in some doubt; see the notes after the results.", "structure": {"cell": {"a": 4.455, "b": 11.514, "c": 4.213}, "sites": [["Th", "4c", 0, 0.144, 0.25], ["Al", "4c", 0, 0.4306, 0.25]], "relaxed_in": "r²SCAN", "starting_structure": "a calculated one from the Materials Project"}, "values": {"is_altermagnet": false, "largest_spin_moment_within_a_sphere_μB": 0.15}, "ground_state": {"method": "r²SCAN", "program": "dft", "energy_above_hull_meV_per_atom": 14, "magnetic_order": "antiferromagnetic"}, "notes_on_the_results": {"notes": ["In the calculated order, spins are opposed in 1/3 of the Th–Th pairs at 3.92 Å and in none at 4.21 Å. The real crystal's pattern can be another.", "It isn't an altermagnet, since a translation takes one spin's atoms to the other's, which makes the two spins' bands the same at every k-point. None of the orders that were searched is one.", "The remaining notes are on the crystal's structure and ground state.", "DFT often gives a metal weak moments that the real one lacks, so this one's may not be real."]}}